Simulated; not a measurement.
{"formula": "BiSnSe3", "space_group": "P2_1/m", "property": "band gap", "method": {"name": "HSE06, without phonons or spin–orbit coupling, but for the values that name the coupling", "program": "dft", "known_error": "In our tests HSE06 closed several narrow gaps, of up to 0.3 eV, and an optical one of 0.75 eV. A zero can also be false where the real crystal has a lower symmetry."}, "notes": ["The calculation keeps the crystal's symmetry, so it could miss a gap that needs orbitals or charges to order, or atoms to pair."], "values": {"band_gap_eV": 0.0, "band_gap_with_spin_orbit_eV": 0.0}, "structure": {"cell": {"a": 6.82, "b": 4.047, "c": 10.481, "beta": 98.55}, "sites": [["Bi", "2e", 0.1452, 0.25, 0.1459], ["Sn", "2e", 0.2709, 0.25, 0.5159], ["Se", "2e", 0.5428, 0.25, 0.3316], ["Se", "2e", 0.745, 0.25, 0.0191], ["Se", "2e", 0.9463, 0.25, 0.6504]], "relaxed_in": "r²SCAN+rVV10", "starting_structure": "a calculated one from the Alexandria database"}, "ground_state": {"method": "r²SCAN+rVV10", "program": "dft", "energy_above_hull_meV_per_atom": 68, "band_gap_eV": 0.0, "band_gap_with_spin_orbit_eV": 0.0, "magnetic_order": "none"}, "notes_on_the_results": {"notes": ["When HSE06 is made self-consistent with spin–orbit coupling, there is still no gap."]}, "run_times": {"this_property": ["HSE06 single point with band energies (10 atoms, 70 k-points, bands at 9 k-points): 4.8 min on 16 vCPUs (AMD EPYC).", "r²SCAN+SOC single point with band energies (10 atoms, 100 k-points, with a search for the band edges over many further k-points): 32 s on 16 vCPUs (AMD EPYC).", "HSE06+SOC single point with band energies (10 atoms, 70 k-points, bands at 4 k-points): 80 min on 32 vCPUs (AMD EPYC).", "r²SCAN single point (10 atoms, 36 k-points): 13 s on 4 vCPUs (AMD EPYC).", "r²SCAN single point (10 atoms, 288 k-points): 17 s on 16 vCPUs (AMD EPYC).", "r²SCAN single point with band energies (10 atoms, 150 k-points, bands at 241 k-points): 18 s on 16 vCPUs (AMD EPYC).", "Together these used 44 vCPU-hours."]}}